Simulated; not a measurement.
{"formula": "LuCoSn", "space_group": "Pnma", "property": "relaxed structure and formation energy", "method": {"name": "r²SCAN", "program": "dft", "known_error": "On magnetic metals in our tests, it missed measured formation enthalpies by 0.08 eV per atom and volumes by 2% on average. Its competing phases and elements may have used one too. Put on one zero, their energies agreed within 0.13 meV per atom in nine of ten, but about one magnetic run in fifty ended in another state."}, "notes": ["DFT took every step of the relaxation. No distortion of lower symmetry was looked for, except any that an order of spins or orbitals brings, so the crystal may be unstable against one.", "The values with spin–orbit coupling rest on a further run, with no atom moved and the spins started along c. All the others leave it out.", "The hull is built from a list of measured and predicted phases of these elements, in the same method. Most of those were relaxed by a learned potential and then loosely by DFT, which in a few left the potential's cell as it was.", "In our tests the cohesive energies of 22 transition metals missed by 0.4 eV per atom on average, and a compound carries its elements' errors in proportion.", "The states at the Fermi level are averaged over about 0.1 eV.", "r²SCAN puts the magnetic metals Cr, Fe and Co too low in energy beside many of their compounds, so one that has been made can seem unstable, most of all where that element is among its competing phases. In our tests, the formation energies of CoSb, Co₂P, Zr₂Co, HfCo₂, FeGe, FeSi and Cr₃Si lay about 0.1 to 0.2 eV per atom above measured ones, but those of Pt's alloys with Cr or Fe (CrPt₃, FePt, FePt₃ and Fe₃Pt) lay about as far below. r²SCAN puts grey tin, the reference for Sn, about 0.1 eV per atom too far below white tin, the metal (against the real difference in Mehl et al., arXiv:2010.07168). So a metal's formation energy can be about 0.1 eV too high for each Sn atom, as our fit to measured intermetallics also finds, with a wide scatter. That changes its energy above the hull only where elemental Sn is a competing phase.", "A non-collinear magnetic order, of which none was calculated, may be lower.", "r²SCAN can give a metal moments that are too large, or that the real one lacks, and can choose the wrong order."], "caution": "Some of these results are doubtful; see the notes after them.", "values": {"formation_energy_eV_per_atom": -0.449, "energy_above_hull_meV_per_atom": 5, "cohesive_energy_eV_per_atom": 4.55, "band_gap_eV": 0.0, "states_at_fermi_level_per_eV_per_atom": 0.57, "unenhanced_sommerfeld_coefficient_mJ_per_K2_per_mol_of_atoms": 1.34, "density_g_per_cm3": 9.84, "volume_Å3_per_atom": 19.84, "magnetic_order": "antiferromagnetic", "kind_of_order_is_decided_in_this_method": true, "net_moment_μB_per_formula_unit": 0.0, "formation_energy_with_spin_orbit_eV_per_atom": -0.45, "band_gap_with_spin_orbit_eV": 0.0, "states_at_fermi_level_with_spin_orbit_per_eV_per_atom": 0.57, "dimensions_of_bonding": 3, "is_polar": false, "nearest_neighbours_Å": {"Co–Sn": 2.61, "Lu–Co": 2.88}, "neighbours": {"Lu": "6 Co (4 at 2.88 to 3.07 and 2 at 3.61 Å), 6 Sn at 3.06 to 3.21 Å and 2 Lu at 3.59 Å", "Co": "4 Sn (2 at 2.61, 1 at 2.62 and 1 at 2.67 Å), 6 Lu (4 at 2.88 to 3.07 and 2 at 3.61 Å) and 2 Co at 3.34 Å", "Sn": "4 Co (2 at 2.61, 1 at 2.62 and 1 at 2.67 Å) and 6 Lu at 3.06 to 3.21 Å"}, "lowest_mixture_of_other_formulas": [{"formula": "Lu11Sn10", "space_group": "I4/mmm", "share_of_atoms": 0.583, "formation_energy_eV_per_atom": -0.705, "structure_is_by_analogy": true}, {"formula": "Co", "share_of_atoms": 0.333}, {"formula": "LuSn2", "space_group": "Cmcm", "share_of_atoms": 0.083, "formation_energy_eV_per_atom": -0.507, "structure_is_from": "the Materials Project"}], "energy_above_that_mixture_meV_per_atom": 5}, "structure": {"cell": {"a": 7.114, "b": 4.528, "c": 7.39}, "sites": [["Lu", "4c", 0.0216, 0.25, 0.2153], ["Co", "4c", 0.341, 0.25, 0.9352], ["Sn", "4c", 0.2137, 0.25, 0.6023]], "relaxed_in": "r²SCAN", "before_relaxation": {"source": "a calculated one from the Materials Project", "space_group": "Pnma", "cell": {"a": 6.922, "b": 4.45, "c": 7.561}, "sites": [["Lu", "4c", 0.0132, 0.25, 0.2022], ["Co", "4c", 0.3038, 0.25, 0.9165], ["Sn", "4c", 0.1937, 0.25, 0.5878]]}}, "notes_on_the_results": {"notes": ["Started from a learned potential's guess instead, DFT relaxes the crystal into another form, which isn't clearly lower.", "The formation energy is relative to hcp Lu (ferromagnetic in r²SCAN, unlike the real metal; the moments lower it by about 25 meV per atom), ferromagnetic fcc Co (lower in r²SCAN than its usual form) and grey Sn.", "Another structure of this formula, one built by analogy with a form of LuRhSn, in space group P-62m, lies 29 meV per atom above the crystal."]}, "run_times": {"relaxation_and_ground_state": ["r²SCAN single point, 4 runs (12 atoms): from 23 s (200 k-points, light settings) to 30 s (54 k-points, spin-polarised) on 4 vCPUs (AMD EPYC), summing to 1.8 min.", "r²SCAN single point, 38 runs (spin-polarised): from 13 s (12 atoms, 224 k-points, light settings) to 95 s (24 atoms, 192 k-points) on 16 vCPUs (AMD EPYC), summing to 22 min.", "r²SCAN relaxation, 6 runs (spin-polarised): from 25 s (12 atoms, 60 k-points, 7 steps) to 2.5 min (24 atoms, 105 k-points, 6 steps) on 16 vCPUs (AMD EPYC), summing to 7.0 min.", "r²SCAN single point with band energies (12 atoms, 400 k-points, bands at 286 k-points, spin-polarised): 62 s on 16 vCPUs (AMD EPYC).", "r²SCAN single point with density of states (12 atoms, 108 k-points, 864-point k-mesh for the density of states, spin-polarised): 38 s on 16 vCPUs (AMD EPYC).", "r²SCAN+SOC single point with density of states (12 atoms, 108 k-points, 864-point k-mesh for the density of states): 8.1 min on 16 vCPUs (AMD EPYC).", "Together these used 11 vCPU-hours."]}}